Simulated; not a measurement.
{"formula": "Y2Ag2SeS3", "space_group": "Cm", "property": "band gap under pressure", "method": {"name": "r²SCAN, from cells of slightly less and more volume with the shape and atoms relaxed, at 0 K", "program": "dft", "known_error": "In our tests of r²SCAN on nine mostly stiff crystals without moments, the gap's dE/d ln V was on average 1.0 eV from the measured one and its dE/dP 7 meV per GPa, though a soft crystal's error per GPa can be many times that."}, "notes": ["The remaining notes are on the crystal's structure and ground state.", "r²SCAN puts Cu's and Ag's filled d levels too high, so such a compound's gap is typically 0.6 to 1.1 eV too narrow, and can close."], "caution": "Some of these results are doubtful; see the notes after them.", "values": {"gap_slope_with_pressure_meV_per_GPa": -8.9, "gap_slope_with_log_volume_eV": 0.6, "least_direct_gap_slope_with_log_volume_eV": 0.6, "hydrostatic_bulk_modulus_GPa": 67.7}, "structure": {"cell": {"a": 9.465, "b": 9.226, "c": 4.135, "beta": 90.85}, "sites": [["Ag", "4b", 0, 0.2493, 0], ["Y", "2a", 0.2401, 0, 0.7917], ["Y", "2a", 0.7544, 0, 0.2519], ["Se", "2a", 0.4501, 0, 0.3001], ["S", "2a", 0.0468, 0, 0.2802], ["S", "4b", 0.2482, 0.3004, 0.7555]], "relaxed_in": "r²SCAN", "starting_structure": "a calculated one from the Open Quantum Materials Database"}, "ground_state": {"method": "r²SCAN", "program": "dft", "energy_above_hull_meV_per_atom": 27, "band_gap_eV": 1.48, "magnetic_order": "none"}, "notes_on_the_results": {"notes": ["With 2% less and more volume (steps of 0.02 in ln V), and the shape and atoms relaxed, the pressure changes by +1.40 and −1.31 GPa, which is a bulk modulus of 67.7 GPa. Each 1% of volume changes a by 0.29%, b by 0.31% and c by 0.40%, and the angles too.", "The r²SCAN gap changes by −14 meV when squeezed and by +11 meV when stretched, so dE/d ln V is 0.60 eV and dE/dP is −8.9 meV per GPa.", "The gap stays direct, so the least direct gap has nearly the same slope.", "A slope of under 1 eV in the volume is within the method's error, so even its sign is unsure."]}, "run_times": {"this_property": ["r²SCAN relaxation in a fixed cell, 7 runs (8 atoms, 192 k-points): from 8 s (2 steps) to 24 s (4 steps) on 16 vCPUs, summing to 2.0 min.", "r²SCAN single point with band energies, 3 runs (8 atoms, 48 k-points): from 12 s (bands at 67 k-points) to 12 s (bands at 64 k-points) on 4 vCPUs (AMD EPYC), summing to 36 s.", "Together these used 34 vCPU-minutes."]}}